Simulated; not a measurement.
{"formula": "Ag2CuAsO4", "space_group": "P1", "property": "Raman spectrum", "method": {"name": "harmonic modes at Γ, from force constants, Born charges and Raman tensors by perturbation theory in r²SCAN, with Placzek's formula for a powder's areas at 532 nm and 300 K, off resonance", "program": "The DFT code, with our own scripts for the modes, their symmetries and their areas", "known_error": "In our tests on 40 insulators, half of 110 measured Raman lines were met within 1.4%, and nine in ten within 7%; the line of largest area was the one that is measured strongest in 8 of 10 crystals (whose spectra we took from memory), and no efficiency was set against a measured one."}, "notes": ["Strongest means of largest area. Widths aren't calculated, and a narrow line may stand taller.", "Only a few kinds of bond are examined in naming a mode's motion, so it may also stretch others.", "Copper's filled 3d levels lie too high in r²SCAN, which often makes the gap far too narrow, so the electrons' response may be several times too large.", "Stability away from Γ wasn't calculated.", "The remaining notes are on the crystal's structure and ground state.", "r²SCAN binds monovalent Cu in oxides too weakly against divalent Cu and the metal, by about 0.1 eV for each Cu atom in our test against measurement. So it makes Cu₂O unstable against CuO and Cu, though the real one is stable.", "r²SCAN puts Cu's and Ag's filled d levels too high, so such a compound's gap is typically 0.8 to 1.5 eV too narrow, and can close."], "caution": "Some of these results are doubtful; see the notes after them.", "values": {"lines_allowed_by_symmetry": 21, "strongest_line_cm-1": 176, "strongest_line_percent_of_area": 22, "strongest_line_efficiency_1e-9_per_cm_per_sr": 8500, "total_efficiency_1e-9_per_cm_per_sr": 39000, "lines": [{"frequency_cm-1": 64, "symmetry": "A", "area_percent_of_strongest": 16, "kinetic_energy_and_motion": "Ag 90%"}, {"frequency_cm-1": 68, "symmetry": "A", "area_percent_of_strongest": 16, "kinetic_energy_and_motion": "Ag 71%"}, {"frequency_cm-1": 78, "symmetry": "A", "area_percent_of_strongest": 13, "kinetic_energy_and_motion": "Ag 67%"}, {"frequency_cm-1": 81, "symmetry": "A", "area_percent_of_strongest": 15, "kinetic_energy_and_motion": "Ag 76%, O 19%"}, {"frequency_cm-1": 106, "symmetry": "A", "area_percent_of_strongest": 51, "kinetic_energy_and_motion": "Cu 30%, Ag 30%, O 28%"}, {"frequency_cm-1": 120, "symmetry": "A", "area_percent_of_strongest": 78, "kinetic_energy_and_motion": "Ag 33%, O 31%, Cu 25%"}, {"frequency_cm-1": 137, "symmetry": "A", "area_percent_of_strongest": 44, "kinetic_energy_and_motion": "Cu 47%, As 21%, Ag 19%"}, {"frequency_cm-1": 150, "symmetry": "A", "area_percent_of_strongest": 6, "kinetic_energy_and_motion": "Cu 34%, Ag 33%, O 19%"}, {"frequency_cm-1": 176, "symmetry": "A", "area_percent_of_strongest": 100, "kinetic_energy_and_motion": "O 43%, Cu 36%"}, {"frequency_cm-1": 212, "symmetry": "A", "area_percent_of_strongest": 5, "kinetic_energy_and_motion": "O 79%; turns AsO₄ groups"}, {"frequency_cm-1": 231, "symmetry": "A", "area_percent_of_strongest": 8, "kinetic_energy_and_motion": "O 70%, As 17%; turns AsO₄ groups"}, {"frequency_cm-1": 292, "symmetry": "A", "area_percent_of_strongest": 4, "kinetic_energy_and_motion": "O 68%, Cu 21%"}, {"frequency_cm-1": 329, "symmetry": "A", "area_percent_of_strongest": 5, "kinetic_energy_and_motion": "O 94%; bends AsO₄ groups"}, {"frequency_cm-1": 339, "symmetry": "A", "area_percent_of_strongest": 3, "kinetic_energy_and_motion": "O 76%, As 22%; bends AsO₄ groups"}, {"frequency_cm-1": 366, "symmetry": "A", "area_percent_of_strongest": 16, "kinetic_energy_and_motion": "O 87%; bends AsO₄ groups"}, {"frequency_cm-1": 390, "symmetry": "A", "area_percent_of_strongest": 5, "kinetic_energy_and_motion": "O 66%, As 24%; bends AsO₄ groups"}, {"frequency_cm-1": 472, "symmetry": "A", "area_percent_of_strongest": 2, "kinetic_energy_and_motion": "O 85%; bends AsO₄ groups"}, {"frequency_cm-1": 729, "symmetry": "A", "area_percent_of_strongest": 10, "kinetic_energy_and_motion": "O 86%; stretches As–O antisymmetrically"}, {"frequency_cm-1": 756, "symmetry": "A", "area_percent_of_strongest": 21, "kinetic_energy_and_motion": "O 86%; stretches As–O"}, {"frequency_cm-1": 766, "symmetry": "A", "area_percent_of_strongest": 20, "kinetic_energy_and_motion": "O 82%, As 18%; stretches As–O antisymmetrically"}, {"frequency_cm-1": 824, "symmetry": "A", "area_percent_of_strongest": 21, "kinetic_energy_and_motion": "O 90%; stretches As–O"}], "optical_modes_by_where_symmetry_allows_them": {"Raman and infrared": "21A"}, "mean_electronic_permittivity": 6.28}, "structure": {"cell": {"a": 4.998, "b": 5.058, "c": 5.294, "alpha": 63.7, "beta": 64.95, "gamma": 85.22}, "sites": [["Ag", "1a", 0, 0, 0], ["Ag", "1a", 0.1661, 0.7502, 0.5344], ["Cu", "1a", 0.3814, 0.6061, 0.9755], ["As", "1a", 0.7407, 0.3126, 0.4837], ["O", "1a", 0.0924, 0.2628, 0.2618], ["O", "1a", 0.5272, 0.9908, 0.6308], ["O", "1a", 0.6147, 0.5976, 0.2576], ["O", "1a", 0.753, 0.3794, 0.7667]], "relaxed_in": "r²SCAN", "starting_structure": "a calculated one from the Alexandria database"}, "ground_state": {"method": "r²SCAN", "program": "dft", "energy_above_hull_meV_per_atom": 71, "magnetic_order": "none"}, "notes_on_the_results": {"notes": ["The line at 120 cm⁻¹ is 78% as strong as the strongest, so the calculation's error could make them change places.", "In the vibration at 176 cm⁻¹, with the largest move of an atom taken as 0.1 Å, the first-order changes of length include −0.02 to +0.13 Å for Cu–O (1.90 to 2.24 Å long, and changing most at 2.24) and −0.10 to +0.07 Å for Ag–O (2.35 to 2.59 Å long, and changing most at 2.40).", "For the three strongest lines, the sites with at least 15% of the kinetic energy are: Cu (36%) and O4 (18%) in the A line at 176 cm⁻¹; Cu (25%), O2 (23%) and Ag2 (19%) in the A line at 120 cm⁻¹; Cu (30%), Ag1 (22%) and O2 (18%) in the A line at 106 cm⁻¹. An element's sites are numbered in the structure's order.", "With a least direct gap of only 0.83 eV in r²SCAN, the Raman strengths are rough, and in our test a gap of 1.2 eV gave ZnO the wrong strongest line. They grow fast as a gap narrows, so any error in the gap shows in them, and a laser of 2.33 eV that is near the real gap, or above it, gives other strengths, by resonance.", "Polar modes are given at their transverse frequencies, with only the Raman area that is scattered within about 15 cm⁻¹ of those. Their longitudinal and oblique waves scatter at other frequencies, up to 855 cm⁻¹, and are left out of the lines, the total and the shares."]}, "run_times": {"this_property": ["r²SCAN DFPT Γ-point phonons, permittivity and Born charges with their ground state (8 atoms, 216 k-points, further k-points of its own for the field's response): 1.9 min on 16 vCPUs (AMD EPYC).", "r²SCAN DFPT Raman tensors and χ⁽²⁾ with their ground state (8 atoms, 5×5×5 k-mesh, 8×8×8 k-mesh for the density and further k-points of its own for the field's response): 8.8 min on 16 vCPUs (AMD EPYC).", "Together these used 2.9 vCPU-hours."]}}